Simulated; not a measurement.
{"formula": "Mo3Al", "space_group": "Pm-3n", "property": "surface energy and work function", "of": {"face": "(1 1 1)", "termination": "half a plane of Al, with 3 Mo at 0.71 Å beneath it as cut"}, "method": {"name": "r²SCAN on a slab", "program": "dft", "known_error": "In our r²SCAN tests, work functions were 0.2 eV too low on average and up to 0.7 (37 faces of 16 crystals), and five elements' mean surface energies within 21% of measurement; compounds' are untested."}, "notes": ["The surface stress is rough: in our test on one face of a metal, it went from 0.8 to 1.9 N/m with the mesh and the thickness.", "The cut leaves half of one plane on each side, and a face that ends in a whole plane can have very different values.", "The cut breaks 35.4 Mo–Mo (2.47 to 3.03 Å) and 28.3 Mo–Al (2.76 Å) bonds per nm², for the two new faces together.", "The slab is bare and stoichiometric. A learned potential (PET-OMat) chose its cut and starting positions, from which r²SCAN relaxed it. A reconstruction may have been missed, and no other thickness was tried."], "values": {"surface_energy_J_per_m2": 3.31, "work_function_eV": 4.1, "tensile_surface_stress_averaged_over_directions_N_per_m": 2.2, "outer_atoms_move_out_from_slab_middle_A": {"Al": -0.1}}, "structure": {"cell": {"a": 4.946}, "sites": [["Mo", "6c", 0.25, 0, 0.5], ["Al", "2a", 0, 0, 0]], "relaxed_in": "r²SCAN", "starting_structure": "a calculated one from the Materials Project", "slab": {"atoms": 64, "thickness_A": 11.4, "surface_cell": {"a": 6.99, "b": 12.12, "gamma": 90.0}}}, "ground_state": {"method": "r²SCAN", "program": "dft", "energy_above_hull_meV_per_atom": 0, "magnetic_order": "none"}, "notes_on_the_results": {"notes": ["Another cut of this face gives 3.32 J/m², as the mean of its two sides."]}, "run_times": {"this_property": ["The learned potential PET-OMat, screening and relaxations of candidate slabs, 3 runs (at most 112 atoms): from 39 s (1 face) to 2.2 min (8 faces) on 16 vCPUs, summing to 3.6 min.", "r²SCAN relaxation in a fixed cell, 6 runs (cell with vacuum): from 2.6 min (32 atoms, 36 k-points, 5 steps) to 21 min (64 atoms, 18 k-points, 7 steps) on 16 vCPUs, summing to 43 min.", "r²SCAN single point, 8 runs: from 18 s (16 atoms, 896 k-points) to 4.0 min (64 atoms, 40 k-points, cell with vacuum) on 16 vCPUs, summing to 11 min.", "r²SCAN single point, 3 runs (8 atoms): from 16 s (1,694 k-points) to 62 s (1,672 k-points) on 4 vCPUs, summing to 2.3 min.", "Together these used 16 vCPU-hours.", "These runs were for 6 cuts of its faces together."]}}